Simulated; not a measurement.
{"formula": "C8H20NiO4P2S4", "space_group": "P2_1/c", "property": "refractive index and optical absorption", "method": {"name": "r²SCAN+rVV10 by independent particles, moved to HSE06's gap, without excitons, local fields, phonons or spin–orbit coupling", "program": "dft"}, "notes": ["The onsets rest on HSE06's gap, which is too narrow in such crystals, and leave out excitons, which lower a real edge and so take back much of that error, or reverse it. In our two tests, that gap lay 0.3 and 0.4 eV above the measured edge of absorption."], "caution": "Some of these results are doubtful; see the notes after them.", "structure": {"cell": {"a": 10.094, "b": 9.81, "c": 8.712, "beta": 104.54}, "sites": [["Ni", "2a", 0, 0, 0], ["H", "4e", 0.0948, 0.0638, 0.569], ["H", "4e", 0.1455, 0.608, 0.12], ["H", "4e", 0.178, 0.5468, 0.8514], ["H", "4e", 0.2855, 0.0899, 0.4379], ["H", "4e", 0.3369, 0.5817, 0.9868], ["H", "4e", 0.3093, 0.1856, 0.1844], ["H", "4e", 0.3875, 0.7066, 0.3172], ["H", "4e", 0.4282, 0.0477, 0.2208], ["H", "4e", 0.461, 0.7321, 0.6659], ["H", "4e", 0.4916, 0.1579, 0.6443], ["C", "4e", 0.1806, 0.5074, 0.0932], ["C", "4e", 0.2502, 0.5117, 0.9597], ["C", "4e", 0.4036, 0.1458, 0.1612], ["C", "4e", 0.481, 0.7462, 0.2924], ["P", "4e", 0.2393, 0.0575, 0.8957], ["O", "4e", 0.2807, 0.0414, 0.7335], ["O", "4e", 0.3794, 0.1211, 0.9913], ["S", "4e", 0.0753, 0.1751, 0.8844], ["S", "4e", 0.185, 0.6152, 0.4849]], "relaxed_in": "r²SCAN+rVV10", "starting_structure": "a measured one from the Crystallography Open Database"}, "values": {"refractive_index_at_long_wavelengths": 1.71, "electronic_permittivity": 2.92, "refractive_index_at_589_nm": 1.74, "refractive_index_at_589_nm_by_polarisation": {"at 32° from c": 1.65, "along b": 1.75, "at 17° from a": 1.81}, "birefringence_at_long_wavelengths": 0.138, "birefringence_at_589_nm": 0.155, "abbe_number": 36, "onset_of_direct_absorption_at_1_per_μm_eV": 3.66, "onset_above_band_gap_eV": 0.13, "onset_of_direct_absorption_at_10_per_μm_eV": 5.5, "direct_absorption_at_589_nm_per_μm": 0, "efficiency_of_an_ideal_solar_cell_0.5_μm_thick_by_direct_absorption_percent": 0.5}, "ground_state": {"method": "r²SCAN+rVV10", "program": "dft", "energy_above_hull_meV_per_atom": 96, "magnetic_order": "none"}, "notes_on_the_results": {"notes": ["The shift to HSE06's gap, of 1.88 eV, is probably set by d or f levels. It would then be false for the other transitions, and this spectrum far from the real one.", "Every transition is moved up by 1.88 eV, which makes the least direct gap 3.55 eV, as in HSE06. That is also its band gap, to within 0.02 eV.", "The transition across r²SCAN+rVV10's least direct gap, at Γ, is forbidden or nearly so: its Kane energy 2|p|²/m is under 0.01 eV. The first transition at that point whose mean Kane energy is 1 eV or more lies 2.02 eV higher.", "Some polarisation reaches 1 per μm at 3.65 eV, and each has done so by 5.70 eV. But they don't all reach it at once until 5.97 eV.", "Up to 11 eV, the mean ε₂, smoothed by 0.1 eV, has 6 peaks, of which the lowest in energy and the most prominent are 0.18 at 3.7 eV, 3.6 at 5.6 eV, 2.5 at 6.2 eV and 4.3 at 9.5 eV.", "The shift exceeds the gap that it corrects, so the strength of the absorption near the edge is uncertain.", "If this gap lies between the filled and the empty d levels of Ni, HSE06 may overstate it, since in pyrite it sets such levels over 1 eV farther apart than GW does (Zhang and Jiang, 2021, Front. Chem. 9, 747972). The onsets would then be too high, and the index too low.", "The remaining notes are on the crystal's structure and ground state.", "Its volume ends 9% smaller than in the measured structure from which it began. The calculation leaves out thermal and zero-point expansion.", "In our tests on crystals of molecules, so narrow a gap in r²SCAN+rVV10 was typically 40 to 50% narrower than HSE06's."], "on_the_method": {"known_error": "In our test on pyrite, in which so large a shift was set by d levels, this method put the edge of absorption over 1 eV too high."}}, "run_times": {"this_property": ["HSE06 single point with band energies (78 atoms, 12 k-points, bands at 8 k-points): 94 s on 32 vCPUs (Intel Xeon).", "r²SCAN+rVV10 single point with independent-particle optics (78 atoms, 24 k-points, 334 bands, k·p interpolation between the k-points): 2.5 min on 16 vCPUs (Intel Xeon).", "r²SCAN+rVV10 single point with independent-particle optics (78 atoms, 24 k-points, 1 k-point for the optics, 112 empty bands): 31 s on 16 vCPUs (AMD EPYC).", "Together these used 98 vCPU-minutes."]}}